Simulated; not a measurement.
{"formula": "ScSbSe3", "space_group": "R3m", "property": "point defect", "of": {"defect": "F on Se's site", "site": ["Se", "3a", 0, 0, 0.38]}, "method": {"name": "r²SCAN+rVV10 supercell at one k-point, searched from several starting structures in PBEsol, corrected for its size, and set against HSE06's band edges", "program": "VASP 6.6.1, with our DFT code for the band edges and the permittivity, and pydefect 0.10.1 for the correction"}, "notes": ["Charges from +1 to −1 were calculated, in a supercell of 50 atoms whose images lie 10.4 Å apart. There, at one mean-value k-point, away from Γ, VASP relaxed 13 defect structures with PBEsol, and then, with r²SCAN+rVV10, the best at each charge that the defect held. A relaxation stops, often at its first step in the second functional, once it is predicted to gain under 4 meV more in the first or 8 meV in the second, and that gain is counted. One that runs out of steps may have up to 50 meV left. The size correction (after Kumagai and Oba) uses a static permittivity of 12 to 53 by axis. Of three sites it is on the one that is lowest at a charge of +1, by 0.66 and 1.18 eV in PBEsol. Its other charges were started only there, and on another site its levels may differ.", "F₂ is taken as no richer than at 1000 K and 1 bar, and all else is at 0 K.", "Only the nearest neighbours are listed, so longer bonds may be left out.", "The remaining notes are on the crystal's structure and ground state.", "Without spin–orbit coupling, a narrow gap in r²SCAN+rVV10 of a compound of Sb, Te, Hg or Tl can be too wide as well as too narrow.", "With spin–orbit coupling a gap in r²SCAN+rVV10 is usually too narrow, so it needn't be nearer the real one than the gap without."], "caution": "Some of these results are doubtful; see the notes after them.", "structure": {"cell": {"a": 3.935, "c": 28.501}, "sites": [["Sc", "3a", 0, 0, 0], ["Sb", "3a", 0, 0, 0.2031], ["Se", "3a", 0, 0, 0.38], ["Se", "3a", 0, 0, 0.6077], ["Se", "3a", 0, 0, 0.8157]], "relaxed_in": "r²SCAN+rVV10", "starting_structure": "a calculated one, made by putting other elements into a structure from the Materials Project or the Crystallography Open Database and relaxing it with the learned potential PET-OMat"}, "values": {"host_band_gap_eV": 1.24, "stable_charges": [1, -1], "transition_levels": [{"charges": "+1/-1", "above_valence_band_eV": 0.75, "below_conduction_band_eV": 0.49}], "formation_energy_with_fermi_level_at_valence_band_top_eV": {"+1": 0.66, "-1": 2.16}, "formation_energy_with_fermi_level_in_mid_gap_eV": 1.28, "growth_for_these_energies": {"favours_the_defect": "most", "chemical_potentials_from_elements_at_0_K_eV": {"F": -4.3, "Se": -0.48}, "in_equilibrium_with": ["the phases into which the crystal would decompose, in its place", "elemental Sb", "solid Sb₂Se₃ from the Materials Project", "solid Sc₂Se₃ from the Materials Project", "solid ScF₃ from the Materials Project"]}}, "ground_state": {"method": "r²SCAN+rVV10", "program": "our DFT code", "energy_above_hull_meV_per_atom": 41, "magnetic_order": "none"}, "notes_on_the_results": {"notes": ["Aligned by the mean electrostatic potential, HSE06's valence-band top lies 0.09 eV below r²SCAN+rVV10's, and its conduction-band bottom 0.05 eV above r²SCAN+rVV10's, whose gap is 1.10 eV with the supercell's settings. These values leave out spin–orbit coupling, which narrows the ground state's gap by 0.26 eV. Unless it is said below, a deep level stays put while those edges move, so its depth changes by that edge's shift.", "The level (+1/−1) takes more than one electron at once (negative U), and there the charge 0 lies 0.48 eV higher by a hydrogen-like estimate.", "At a charge of +1, it has 3 Sc at 2.27 to 2.30 Å, where Se had 3 Sc at 2.63 Å, and lies 0.8 Å off the site. At a charge of −1, it has 2 Sc at 2.09 Å, where Se had 3 Sc at 2.63 Å (of which 1 Sc is now 3.31 Å away), and lies 0.8 Å off the site.", "These energies put the crystal 41 meV per atom above its competing phases of other formulas, so it is taken as level with them, which narrows the chemical potentials' range or fixes them.", "The remaining notes are on the crystal's structure and ground state.", "Another structure of this formula, one from Alexandria in space group P2_1/m, lies 14 meV per atom below the crystal."], "on_the_method": {"known_error": "Twenty donors' levels were 0.15 eV from measured ones on average, but the seven deeper than 0.1 eV were 0.4 off and the worst 1.4; formation energies were 0.5 eV off for Schottky and Frenkel pairs, nearly all in halides, and a like calculation of neutral oxygen vacancies was 0.8 eV off."}}, "run_times": {"this_property": ["Our DFT code, r²SCAN single point, 2 runs (5 atoms): 6 s (100 k-points) and 7 s (392 k-points) on 4 vCPUs (AMD EPYC).", "Our DFT code, r²SCAN single point with band energies, 4 runs (5 atoms, 100 k-points): from 7 s (bands at 60 k-points) to 9 s (bands at 19 k-points) on 4 vCPUs (AMD EPYC), summing to 31 s.", "Our DFT code, HSE06 single point with band energies (5 atoms, 121 k-points, bands at 3 k-points): 56 s on 16 vCPUs (AMD EPYC).", "Our DFT code, r²SCAN single point with band energies (5 atoms, 169 k-points, bands at 4 k-points): 7 s on 4 vCPUs (AMD EPYC).", "Our DFT code, r²SCAN DFPT Γ-point phonons, permittivity and Born charges with their ground state (5 atoms, 242 k-points, further k-points of its own for the field's response): 38 s on 16 vCPUs (AMD EPYC).", "pydefect, finite-size charge corrections, 12 runs: 2 s each on 4 vCPUs (Intel Xeon), summing to 24 s.", "Its runs, timed or not, include those on the perfect crystal, and any on an element, but not those behind its hull of competing phases."]}}